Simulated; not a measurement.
{"formula": "RuSn2", "space_group": "I4/mcm", "property": "surface energy and work function", "of": {"face": "(1 0 0)", "termination": "Sn, with Ru at 1.04 Å beneath it as cut"}, "method": {"name": "r²SCAN on a slab", "program": "dft", "known_error": "In our r²SCAN tests, work functions were 0.2 eV too low on average and up to 0.7 (37 faces of 16 crystals), and five elements' mean surface energies within 21% of measurement; compounds' are untested."}, "notes": ["The surface stress is rough: in our test on one face of a metal, it went from 0.8 to 1.9 N/m with the mesh and the thickness.", "The cut breaks 32.6 Sn–Sn (3.28 to 3.38 Å) and 21.7 Ru–Sn (2.79 Å) bonds per nm², for the two new faces together.", "The slab is bare and stoichiometric. A learned potential (PET-OMat) chose its cut and starting positions, from which r²SCAN relaxed it. A reconstruction may have been missed, and no other thickness was tried.", "The values leave out spin–orbit coupling."], "values": {"surface_energy_J_per_m2": 1.16, "work_function_eV": 4.38, "tensile_surface_stress_averaged_over_directions_N_per_m": 0.1, "outer_atoms_move_out_from_slab_middle_A": {"Sn": 0.05}}, "structure": {"cell": {"a": 6.378, "c": 5.774}, "sites": [["Ru", "4a", 0, 0, 0.25], ["Sn", "8h", 0.1632, 0.6632, 0]], "relaxed_in": "r²SCAN", "starting_structure": "a calculated one from the Materials Project", "slab": {"atoms": 30, "thickness_A": 15.9, "surface_cell": {"a": 5.77, "b": 6.38, "gamma": 90.0}}}, "ground_state": {"method": "r²SCAN", "program": "dft", "energy_above_hull_meV_per_atom": 68, "magnetic_order": "none"}, "run_times": {"this_property": ["The learned potential PET-OMat, first guess at the structure, which DFT may not use (6 atoms): 7 s on 4 vCPUs (Intel Xeon).", "The learned potential PET-OMat, screening and relaxations of candidate slabs, 3 runs (at most 112 atoms): from 29 s (1 face) to 2.7 min (13 faces) on 16 vCPUs (AMD EPYC), summing to 4.0 min.", "r²SCAN relaxation in a fixed cell, 4 runs (cell with vacuum): from 98 s (30 atoms, 42 k-points, 3 steps) to 12 min (36 atoms, 28 k-points, 12 steps) on 16 vCPUs, summing to 19 min.", "r²SCAN single point, 5 runs: from 32 s (18 atoms, 121 k-points, cell with vacuum) to 76 s (36 atoms, 60 k-points, cell with vacuum) on 16 vCPUs, summing to 4.3 min.", "r²SCAN single point, 3 runs (6 atoms): from 40 s (1,815 k-points) to 71 s (1,890 k-points) on 4 vCPUs (AMD EPYC), summing to 2.5 min.", "Together these used 7.4 vCPU-hours.", "These runs were for 4 cuts of its faces together."]}}